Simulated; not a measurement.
{"step": "Mo((CH3)3CN)2(N(CH3)2)2* → Mo((CH3)3CN)2(CH3NCH2)(N(CH3)2)* + H*", "covered_by": "Al*, 25 in the cell, or 14.3 a nm²", "face": "Mo(110)", "about": "Part of a network of reactions for the thermal atomic layer deposition of Mo on itself. The slab was cut from the crystal at rev-vdW-DF2's lattice (a = 3.149 Å), and is 6.7 Å thick, with its lowest 50% of atoms held. In rev-vdW-DF2's tests of this slab with Cl, CO and an adatom, a finer k-mesh than the energies' moved an energy of adsorption by up to 0.03 eV (1.5%), a wider cell (where the site was the same) by 0.02 eV (0.8%), and more held layers by 0.02 eV (0.9%), where the percentages are of those energies' mean size. ", "method": "Plane-wave PAW DFT in our DFT code. rev-vdW-DF2 made the structures and vibrations, from starts that learned potentials proposed, and r²SCAN+rVV10, optB88-vdW and RPBE are single points on those structures. optB88-vdW is close kin to rev-vdW-DF2, so their agreement shows little. RPBE has no dispersion, so it binds large fragments too weakly, to the slab and to each other. A star marks what is adsorbed. Energies are electronic, with no zero-point energy unless they say so. PET-MAD ran with D3 dispersion. The slab is Mo100, with its lowest 50 atoms held, in a cell of 1.75 nm² by 30 Å, with a dipole correction. Its k-mesh is 2×2 shifted for structures and 3×3 for energies, which are extrapolated from a Gaussian smearing of 0.2 eV. Each energy had a search for lower electronic states. rev-vdW-DF2's also tested for a magnet, and the other methods have spin only where it found one. In a bond or a structure the slab's atoms are marked (s) and the layer's (l), and z is from the slab's highest atom under the layer alone. Atoms count as bonded within 1.22 times the sum of their covalent radii plus 0.1 Å, and hollows of different stacking aren't told apart. Wavenumbers are with the slab held still, so by the reduced mass the stretch of a bond to one of its atoms is too low, by up to about half where that atom is much the lighter. The layer is held still too, so the stretch of a heavy atom's bond to one of its light atoms can be several times too low. The layer serves as the surface. Its atoms stay near their places in the lowest arrangement found in which all touch the slab, and none of the slab's moves by over about 1.8 Å. Each energy is taken against that layer alone. Whatever the equation names is added to the whole layer. Whether such a layer would form, or last at a process's temperature, isn't tested here. Each reactant and product is at its lowest found, in a cell of its own with the whole layer.", "the_layer_alone_in_rev-vdW-DF2": {"copies_by_their_bonds": {"Al to 3 Mo": 25}, "contacts_of_bonding_length_between_copies": {"Al–Al": 75}}, "search": "The learned potential PET-MAD began 18 scans and 40 guesses with the bonds half made, and refined the lowest. DFT tried 3 of its lowest paths, and a lower one may exist. Moves between sites are taken to be faster than the step.", "known_errors": ["Against 15 barriers of small molecules on Ru, Rh, Ir and NiAl, derived from measurements (three are those of functionals that match molecular beams, one of them RPBE), the mean absolute error was 0.41 eV (46% of the mean size) in rev-vdW-DF2, 0.50 (55%) in r²SCAN+rVV10, 0.35 (39%) in optB88-vdW and 0.16 (18%) in RPBE. On average rev-vdW-DF2 put the 7 from the gas 0.56 eV (77%) too low, the 5 splittings on the surface 0.29 eV (31%) too low and the 3 recombinations 0.28 eV (22%) too high. In rev-vdW-DF2, 29 differences between them of over 0.2 eV (0.87 on average) were 58% off, and 86% had the right sign. So rev-vdW-DF2 missed our pass mark (0.2 eV and 25%, with differences under 50% off and 85% right in sign). RPBE met it. Trends between faces are barely tested. No measured case had a halogen, a precursor or a large ligand, or was on Mo or a silicide.", "In all 26 whole reactions that were checked against tabulated enthalpies (of metal halides, carbonyls and RuO₄), all four methods put the way from the gaseous precursor to the film too far uphill, by a mean 1.6 to 1.9 eV a molecule (47% to 57% of the mean size). Their spread doesn't show this error, and how it's shared among the steps is unknown.", "That check is of clean faces. Among spectators only two values were checked, water's binding among O on Ru and CO's barrier to burning among O on Rh (with 0.44 of a layer, against the measured 0.5), and the mean absolute error was 0.18 eV (20% of the mean size) in rev-vdW-DF2, 0.33 (37%) in r²SCAN+rVV10, 0.18 (21%) in optB88-vdW and 0.27 (30%) in RPBE. These are too few for a pass.", "A lower arrangement may exist. A fragment that is no step's reactant has seldom had such a start.", "Of 161 random states and tops on covered faces, a search twice as long from another seed found one lower by over 0.1 eV for 29 (18%), by 1.12 eV at most, and only a higher one for 25. It found one for 1 of the 2 that had none.", "In 14 random cases with no spin in the narrower cells, VASP's r²SCAN+rVV10 gave the saddles' heights over their two ends within 0.008 eV of this program's on average (1.0% of their mean size), and 0.04 eV at worst."], "outcome": "The top is a saddle that was converged on DFT's forces, with a negative curvature along its mode. DFT relaxations from its two sides gave the structures before and after it. Those could stop at 0.05 eV/Å, so either may be a shelf and no true minimum.", "top_above_the_reactants_eV": {"covered": {"rev-vdW-DF2": 1.16, "r²SCAN+rVV10": 1.11, "optB88-vdW": 1.21, "RPBE": 1.22, "range": "0.11 eV, 9% of their mean size (0.10 eV without RPBE)"}, "clean": {"rev-vdW-DF2": 0.42, "r²SCAN+rVV10": 0.45, "optB88-vdW": 0.49, "RPBE": 0.48}}, "top_above_the_free_molecule_eV": {"covered": {"rev-vdW-DF2": -0.92, "r²SCAN+rVV10": -1.45, "optB88-vdW": -1.0, "RPBE": 2.31, "range": "3.76 eV, 265% of their mean size (0.53 eV without RPBE)", "signs": "differ, but only by RPBE's"}, "clean": {"rev-vdW-DF2": -4.26, "r²SCAN+rVV10": -4.83, "optB88-vdW": -4.19, "RPBE": 0.05}}, "rise_of_the_top_from_the_clean_face_eV": {"rev-vdW-DF2": 3.35, "r²SCAN+rVV10": 3.38, "optB88-vdW": 3.19, "RPBE": 2.26, "range": "1.12 eV, 37% of their mean size (0.19 eV without RPBE)", "signs": "agree"}, "rates": {"about": "By transition-state theory, at kT/h over the highest in free energy of the top and the two sides, with no tunnelling, diffusion or count of equivalent paths. Where two fragments meet, a constant is per site, and is to be multiplied by both coverages. The adsorbate's atoms vibrate harmonically on a rigid slab, with imaginary modes and those under 50 cm⁻¹ raised to that, which understates the entropy of what is loosely bound. They leave out the layer's own vibrations and the entropy of its arrangements. The products apart have no energy here, so no rise to them is counted.", "°C": [200, 300, 400], "forward": {"rev-vdW-DF2_zero_point_change_to_the_top_eV": -0.22, "rev-vdW-DF2_prefactor_over_the_top_at_300_°C_per_s": "6.6e+12", "log10_rate_constant_per_s": {"rev-vdW-DF2": [2.7, 4.5, 5.8], "r²SCAN+rVV10": [3.3, 5.0, 6.3], "optB88-vdW": [2.1, 4.1, 5.5], "RPBE": [2.0, 4.0, 5.4], "range": [1.3, 1.0, 0.9], "range_without_RPBE": [1.2, 0.9, 0.8]}}, "from_the_gas": {"about": "Of an ideal gas that is trapped at every collision, and then either leaves or takes this step, on 15 sites a nm².", "collisions_per_site_and_s_at_10_Pa": [4500.0, 4100.0, 3700.0], "log10_chance_per_collision": {"rev-vdW-DF2": [-0.3, -1.8, -3.1], "r²SCAN+rVV10": [0.0, 0.0, -0.1], "optB88-vdW": [-0.1, -1.1, -2.4], "RPBE": [-34.3, -30.2, -27.2], "range": [34.3, 30.2, 27.1], "range_without_RPBE": [0.3, 1.8, 3.0]}}}, "in_rev-vdW-DF2": {"apart": {"Mo((CH3)3CN)2(N(CH3)2)2*": "Mo to 4 Al; N to 1 Al (×3)"}, "along_the_path": {"before": {"eV_against_the_top_on_the_structures_mesh": -1.16, "parting_C39–H42_Å": 1.11, "bonded": "Mo to 4 Al; N to 1 Al (×3)"}, "top": {"eV_against_the_top_on_the_structures_mesh": 0.0, "parting_C39–H42_Å": 1.48, "bonded": "Mo to 4 Al; N to 1 Al (×3); C to 1 Al; H to 2 Al"}, "after": {"eV_against_the_top_on_the_structures_mesh": -1.13, "parting_C39–H42_Å": 2.82, "bonded": "Mo to 4 Al; N to 1 Al (×3); C to 1 Al; H to 1 Al"}}, "at_the_top": {"bonds_to_the_slab_Å": {"Mo1–Al(l)": [2.64, 2.96, 2.98, 3.19], "N15–Al(l)": [1.94], "N34–Al(l)": [1.99], "C39–Al(l)": [2.31], "H42–Al(l)": [1.84, 1.92], "N43–Al(l)": [2.0]}, "own_bonds_Å": {"C2–C6": 1.54, "C6–C7": 1.54, "C6–C11": 1.54, "Mo1–N15": 1.98, "C6–N15": 1.5, "C16–C20": 1.54, "C20–C21": 1.54, "C20–C25": 1.54, "Mo1–N29": 1.76, "C20–N29": 1.45, "Mo1–N34": 2.28, "C30–N34": 1.47, "N34–C35": 1.47, "Mo1–N43": 2.27, "C39–N43": 1.47, "N43–C44": 1.48}, "bader_charge_e": -2.8, "bader_charges_e": {"Mo1": 1.16, "C2": 0.01, "C6": 0.34, "C7": 0.01, "C11": 0.02, "N15": -1.42, "C16": 0.03, "C20": 0.39, "C21": 0.03, "C25": 0.03, "N29": -1.04, "C30": 0.3, "N34": -1.33, "C35": 0.29, "C39": -0.08, "N43": -1.29, "C44": 0.3}, "work_function_eV": {"the_layer_alone": 4.58, "with_it": 3.61}, "moment_of_the_cell_μB": 0.34, "wavenumbers_cm-1": "1198i 49 61 64 70 82 90 108 113 130 130 159 174 179 191 194 200 212 216 230 245 247 253 261 263 266 277 284 287 294 300 311 326 334 355 359 370 382 404 431 457 473 480 495 508 512 529 553 580 652 765 787 841 870 877 888 889 891 892 907 921 927 977 996 1005 1005 1008 1011 1029 1064 1087 1102 1105 1113 1116 1135 1157 1174 1177 1184 1185 1189 1192 1240 1334 1335 1336 1340 1364 1369 1371 1378 1397 1398 1409 1412 1418 1419 1421 1423 1425 1427 1430 1434 1436 1440 1443 1447 1448 1452 1462 1463 2849 2859 2886 2898 2920 2930 2935 2940 2946 2948 2951 2954 2956 2963 2984 2991 2992 3004 3011 3013 3018 3025 3030 3032 3035 3038 3040 3055 3065", "structure_Å": "Mo1 0.00 0.00 4.42; C2 1.69 3.64 5.64; H3 2.37 4.09 6.38; H4 0.66 3.82 5.99; H5 1.84 4.16 4.69; C6 2.02 2.13 5.53; C7 3.56 2.05 5.45; H8 3.93 1.04 5.27; H9 3.99 2.41 6.40; H10 3.95 2.71 4.66; C11 1.57 1.47 6.84; H12 0.47 1.51 6.94; H13 2.02 1.99 7.70; H14 1.87 0.41 6.88; N15 1.35 1.45 4.37; C16 -0.20 -2.52 7.51; H17 0.77 -2.04 7.70; H18 -0.06 -3.34 6.79; H19 -0.57 -2.95 8.45; C20 -1.23 -1.50 6.99; C21 -1.47 -0.46 8.10; H22 -2.19 0.31 7.79; H23 -0.53 0.03 8.39; H24 -1.88 -0.96 8.99; C25 -2.54 -2.23 6.63; H26 -3.32 -1.52 6.33; H27 -2.37 -2.93 5.80; H28 -2.90 -2.79 7.51; N29 -0.71 -0.85 5.80; C30 -1.49 2.78 5.00; H31 -0.63 3.30 4.58; H32 -2.37 3.44 4.91; H33 -1.30 2.60 6.08; N34 -1.71 1.50 4.31; C35 -2.94 0.95 4.91; H36 -3.16 -0.06 4.51; H37 -3.81 1.61 4.72; H38 -2.82 0.86 6.00; C39 1.01 -2.90 4.29; H40 1.41 -3.49 5.13; H41 -0.08 -2.84 4.43; H42 1.96 -3.63 3.42; N43 1.62 -1.57 4.18; C44 2.77 -1.52 5.11; H45 3.45 -2.37 4.95; H46 3.34 -0.60 4.94; H47 2.42 -1.54 6.16; Al(l) 2.04 -1.16 2.27; Al(l) -1.51 1.45 2.34; Al(l) 1.49 1.66 2.45; Al(l) -0.76 -1.18 2.19; Al(l) 0.47 -3.75 2.21; Al(l) 3.30 -3.67 2.16"}}, "notes": ["In RPBE the reactant lies above the free molecule at this structure, so barriers and rates from that state mean little there."], "run_times": ["a search for a fragment's layers with the learned potential PET-MAD (129 atoms): 884 s on 16 vCPUs (AMD EPYC).", "anneals by molecular dynamics, and relaxations with a learned potential, and not DFT (125 atoms): 42 s on one shared H100.", "relaxations with a learned potential, and not DFT (125 atoms): 1 s on one shared H100.", "rev-vdW-DF2 relaxation of a slab in our DFT code (125 atoms): 83 s on 16 vCPUs (AMD EPYC).", "rev-vdW-DF2 single point on a slab in our DFT code, with a search for lower electronic states, 2 runs (125 atoms): 73 to 883 s each on 16 vCPUs (AMD EPYC, Intel Xeon).", "a search for a fragment's poses with the learned potential PET-MAD (172 atoms): 3,078 s on 16 vCPUs (AMD EPYC).", "a search for a step's saddles with the learned potential PET-MAD (172 atoms): 4,114 s on 16 vCPUs (AMD EPYC).", "a run of our DFT code that needed more memory, 2 runs (125 to 172 atoms): 418 to 1,982 s each on 16 vCPUs (Intel Xeon).", "rev-vdW-DF2 search for a saddle and its ends in our DFT code, with the learned potential PET-MAD choosing the steps (172 atoms): 6,724 s on 32 vCPUs (Intel Xeon).", "rev-vdW-DF2 single point on a slab in our DFT code, with a search for lower electronic states, 2 runs (125 to 172 atoms): 373 to 619 s each on 32 vCPUs (AMD EPYC, Intel Xeon).", "r²SCAN+rVV10 single point on a slab in our DFT code, with a search for lower electronic states (125 atoms): 410 s on 16 vCPUs (AMD EPYC).", "optB88-vdW single point on a slab in our DFT code, with a search for lower electronic states (125 atoms): 104 s on 16 vCPUs (AMD EPYC).", "RPBE single point on a slab in our DFT code, with a search for lower electronic states (125 atoms): 164 s on 16 vCPUs (Intel Xeon).", "r²SCAN+rVV10 single point on a slab in our DFT code, with a search for lower electronic states (172 atoms): 577 s on 32 vCPUs (AMD EPYC).", "optB88-vdW single point on a slab in our DFT code, with a search for lower electronic states (172 atoms): 402 s on 32 vCPUs (AMD EPYC).", "RPBE single point on a slab in our DFT code, with a search for lower electronic states (172 atoms): 902 s on 32 vCPUs (Intel Xeon).", "rev-vdW-DF2 force constants of an adsorbate by finite differences in our DFT code, 8 runs (172 atoms): 3,503 to 5,855 s each on 16 vCPUs (AMD EPYC, Intel Xeon)."]}